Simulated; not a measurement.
{"formula": "ThTi2O6", "space_group": "C2/c", "property": "relaxed structure and formation energy", "method": {"name": "r²SCAN", "program": "our DFT code", "known_error": "On oxides and halides in our tests, it missed measured formation enthalpies by 0.07 eV per atom and volumes by 1% on average. Its competing phases and elements may have used any of our builds. Put on one zero, their energies agreed within 0.13 meV per atom in nine of ten, but about one magnetic run in fifty ended in another state."}, "notes": ["A learned potential took the relaxation's first steps, and DFT finished it. No distortion of lower symmetry was looked for, except any that an order of spins or orbitals brings, so the crystal may be unstable against one.", "The values with spin–orbit coupling rest on a further run, with no atom moved. All the others leave it out. In our tests on ThN and ThTe, the coupling raised the formation energy by 0.01 eV per atom in our DFT code, but by 0.06 and 0.03 in VASP.", "The hull is built from a list of measured and predicted phases of these elements, in the same method. Most of those were relaxed by a learned potential and then loosely by DFT, which in a few left the potential's cell as it was.", "In our tests the cohesive energies of 22 transition metals missed by 0.4 eV per atom on average, and a compound carries its elements' errors in proportion.", "In our tests the cohesive energies of Th to Cm missed by up to 1 eV per atom.", "A label such as O1 counts that element's sites, in the structure's order.", "The formation energy is relative to fcc Th, ω-Ti (lower in r²SCAN than its usual form) and O₂ molecules.", "Thorium has no stable isotope, so this crystal is radioactive.", "In a wide-gap oxide of Ti, V, Nb, Ta, Mo or W, the gap in r²SCAN is typically 0 to 15% below the measured edge of absorption, by our tests."], "structure": {"cell": {"a": 10.824, "b": 8.594, "c": 5.199, "beta": 115.1}, "sites": [["Th", "4e", 0, 0.1904, 0.25], ["Ti", "8f", 0.2308, 0.4182, 0.9409], ["O", "8f", 0.1369, 0.0413, 0.6524], ["O", "8f", 0.1406, 0.2577, 0.0317], ["O", "8f", 0.1395, 0.411, 0.5326]], "relaxed_in": "r²SCAN", "before_relaxation": {"source": "a measured one from the Crystallography Open Database", "space_group": "C2/c", "cell": {"a": 10.799, "b": 8.57, "c": 5.192, "beta": 115.29}, "sites": [["Th", "4e", 0, 0.1909, 0.25], ["Ti", "8f", 0.2309, 0.4181, 0.9402], ["O", "8f", 0.137, 0.041, 0.653], ["O", "8f", 0.14, 0.257, 0.03], ["O", "8f", 0.14, 0.412, 0.53]]}}, "values": {"formation_energy_eV_per_atom": -3.613, "energy_above_hull_meV_per_atom": 2, "cohesive_energy_eV_per_atom": 7.21, "band_gap_eV": 3.66, "gap_is_direct": false, "least_direct_gap_eV": 3.79, "density_g_per_cm3": 6.43, "volume_Å3_per_atom": 12.17, "magnetic_order": "none", "formation_energy_with_spin_orbit_eV_per_atom": -3.614, "band_gap_with_spin_orbit_eV": 3.64, "least_direct_gap_with_spin_orbit_eV": 3.76, "dimensions_of_bonding": 3, "is_polar": false, "nearest_neighbours_Å": {"Ti–O": 1.86, "Th–O": 2.32}, "neighbours": {"Th": "8 O at 2.32 to 2.66 Å", "Ti": "6 O at 1.86 to 2.02 Å [TiO₆ octahedron, angles 80 to 103°]", "O1": "2 Ti at 2.00 and 2.02 Å (95° apart) and 2 Th at 2.36 and 2.66 Å", "O2": "2 Ti at 1.86 and 2.02 Å (99° apart) and 1 Th at 2.32 Å", "O3": "2 Ti at 1.92 and 1.94 Å (100° apart) and 1 Th at 2.48 Å"}, "shortest_distances_of_other_pairs_Å": {"Ti–Ti": 2.95, "Th–Ti": 3.55}, "lowest_mixture_of_other_formulas": [{"formula": "TiO2", "space_group": "I4_1/amd", "share_of_atoms": 0.667, "formation_energy_eV_per_atom": -3.326, "structure_is_from": "the Materials Project"}, {"formula": "ThO2", "space_group": "Fm-3m", "share_of_atoms": 0.333, "formation_energy_eV_per_atom": -4.194, "structure_is_from": "the Materials Project"}], "energy_above_that_mixture_meV_per_atom": 2}, "measured": ["Measured at an unlisted temperature: a = 10.799 Å, b = 8.570 Å, c = 5.192 Å and β = 115.29° (Documenta Chemica Yugoslavica. Croatica Chemica Acta 57, 645, 1984; COD 1531028). The relaxed volume is 0.8% larger. In the measured cell, the relaxed fractional coordinates put every atom within 0.02 Å of its measured place.", "Measured: density 6.462 g/cm³ (α, synthetic, flux method, X-ray diffraction).", "Measured: density 6.462 g/cm³ (α, single crystal, from lattice constants, X-ray).", "Measured on ThTi2O6 (C2/m): formation enthalpy -3097 kJ/mol (298 K, oxide melt drop solution calorimetry).", "Measured on ThTi2O6 (brannerite, C2/m): formation enthalpy -3095 kJ/mol (drop solution calorimetry).", "Measured: volume 12.07 Å³/atom (diffraction).", "Measured: volume 12.11 Å³/atom (diffraction)."], "notes_on_the_results": {"notes": ["Through its 8 O, Th shares edges with 2 Th and 4 Ti, and corners with 8 Ti. Through its 6 O, Ti shares edges with 2 Th and 3 Ti, and corners with 4 Th.", "The TiO₂ in the mixture lies 14 meV per atom below its usual form, which is in space group P4_2/mnm (COD 9001681).", "Another structure of this formula, a measured one (COD 9006639) in space group C2/m, lies 2 meV per atom below the crystal, which counts as a tie, and its volume is about 6% larger.", "The relaxed crystal is itself among the listed phases, one from the Materials Project, and the Materials Project or the COD lists a sample in its space group.", "No moments survive from a start with parallel spins.", "The band gap is indirect, from a point near k = (0.5, 0.04, −0.04) to a point near k = (0.44, 0.03, −0.38). The least direct gap lies at a point near k = (0.36, 0.32, 0.03). Here k is in the reciprocal axes of the conventional cell."]}, "run_times": {"relaxation_and_ground_state": ["Our DFT code, r²SCAN single point, 2 runs (18 atoms): 8 s (30 k-points) and 18 s (45 k-points, spin-polarised) on 4 vCPUs (AMD EPYC).", "Our DFT code, r²SCAN single point (18 atoms, 180 k-points): 8 s on 16 vCPUs (AMD EPYC).", "Our DFT code, r²SCAN relaxation (18 atoms, 45 k-points, 5 steps): 7 s on 16 vCPUs (AMD EPYC).", "Our DFT code, r²SCAN single point with band energies, 2 runs (18 atoms, 45 k-points): 10 s (bands at 55 k-points) and 11 s (bands at 80 k-points) on 16 vCPUs (AMD EPYC).", "Our DFT code, r²SCAN single point with band energies (18 atoms, 45 k-points, bands at 34 k-points): 17 s on 4 vCPUs (AMD EPYC).", "Our DFT code, r²SCAN+SOC single point with band energies (18 atoms, 30 k-points, bands at 15 k-points): 13 s on 16 vCPUs (AMD EPYC).", "Together these used 16 vCPU-minutes."]}}